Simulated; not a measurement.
{"formula": "PbMgCrCl6", "space_group": "Cc", "property": "magnetic ordering temperature, exchange couplings and magnons", "method": {"name": "r²SCAN+U+rVV10 (U = 1 eV on Cr) fit to collinear orders' energies, with a classical Monte Carlo", "program": "The DFT code and UppASD 6.0.2", "known_error": "On oxides and fluorides with a U it was mostly too low, and came within a quarter of the measured ordering temperature for 7 of 9 in our first test but only 1 of 11 in a second, where it gave 0.1 to 2 times the measured one, and it was far too high for a ferromagnetic iodide."}, "notes": ["These values belong to the calculated collinear order, which may well not be the real one, and another order would have others.", "The couplings are from the energies of collinear orders, with the relaxed crystal held. 14 runs were made, in cells of up to 36 atoms. The k-meshes have 12 to 24 points.", "The Curie–Weiss temperature is much rougher than an ordering temperature, and can have the wrong sign where couplings compete.", "With the same couplings, quantum spins S would have mean-field and Curie–Weiss temperatures (S + 1)/S times as large as these classical ones.", "With a U the couplings and magnons may still be too strong. Classical spins order too low, which can hide that in the temperature.", "The values leave out spin–orbit coupling.", "The remaining notes are on the crystal's structure and ground state.", "In our tests on five chlorides and bromides, the gap in r²SCAN with a U was up to 1.5 eV too narrow.", "With spin–orbit coupling a gap in r²SCAN+U+rVV10 is usually too narrow, so it needn't be nearer the real one than the gap without.", "r²SCAN+U+rVV10 can choose the wrong magnetic order, or give one to a crystal that really has none.", "With a U, an order of the d orbitals can distort a crystal far more than it really does."], "caution": "Some of these results are doubtful; see the notes after them.", "values": {"curie_temperature_K": null}, "structure": {"cell": {"a": 6.352, "b": 11.407, "c": 12.388, "beta": 91.55}, "sites": [["Pb", "4a", 0, 0.0032, 0], ["Mg", "4a", 0.008, 0.3353, 0.7489], ["Cr", "4a", 0.0077, 0.335, 0.2487], ["Cl", "4a", 0.1388, 0.4869, 0.6237], ["Cl", "4a", 0.179, 0.1926, 0.1372], ["Cl", "4a", 0.1861, 0.1799, 0.6399], ["Cl", "4a", 0.3152, 0.3255, 0.8729], ["Cl", "4a", 0.3194, 0.3148, 0.3642], ["Cl", "4a", 0.3671, 0.005, 0.8528]], "relaxed_in": "r²SCAN+U+rVV10 (U = 1 eV on Cr)", "starting_structure": "a calculated one from the Alexandria database"}, "ground_state": {"method": "r²SCAN+U+rVV10", "program": "dft", "energy_above_hull_meV_per_atom": 34, "magnetic_order": "ferromagnetic", "kind_of_order_is_decided_in_this_method": false}, "notes_on_the_results": {"notes": ["The fit is too poor for any of the figures below to be given as a value. Such a misfit comes from couplings of more than two spins, from orbitals that are filled differently in different orders, or from longer couplings than could be fitted.", "They are fitted to E = −Σ J e·e over pairs of unit vectors, so a positive J favours parallel spins. There are 6 couplings, out to 7.3 Å, which take in those of longer bonds. Of the couplings, 3 are too small to tell from none, and taken as none. The fit misses the energies by 0.06 meV per spin, where those energies span 0.59 meV per spin. The spins are Cr 4.0 μB, by the orders' net moments.", "The chief couplings in meV, each with the first atom's number of such neighbours: Cr–Cr +0.12 (2 at 6.35 Å), +0.14 (2 at 6.53 Å), +0.10 (2 at 6.53 Å).", "All of one atom's couplings add up to: Cr +0.71 meV.", "In the model this order is stable against every small turn, so no spiral, canting or other order lies lower.", "In a classical Monte Carlo (UppASD) it orders at 1.4 K, against 2.8 K in mean field. In one direction its order has next to no stiffness, since its layers or chains are hardly coupled or since couplings cancel, and a lone layer or chain of such spins never quite orders. So the Monte Carlo's figure is only an estimate: the temperature at which the order spreads across the finite sample that was simulated, or across one of its layers. Whether and where the real crystal orders would depend on its anisotropy and on quantum fluctuations, which are left out. The Curie–Weiss temperature is +2.8 K for these classical spins.", "Magnons, by UppASD's linear spin-wave theory without anisotropy: their band is 0.54 meV wide, and some spins twist almost freely, at least in one direction, so no stiffness is given for the long waves.", "The remaining notes are on the crystal's structure and ground state.", "The crystal's relaxation began in space group P-31c with 18 atoms in the primitive cell, and didn't keep that symmetry.", "The magnetic order is undecided, since the lowest states are too close to rank with confidence.", "The gap depends on the order: in r²SCAN+U+rVV10 and on the same k-points, another state, with opposed spins and no net moment, has a gap that is 0.07 eV wider."]}, "run_times": {"this_property": ["r²SCAN+U+rVV10 single point, 14 runs (spin-polarised): from 11 s to 62 s (both of those: 36 atoms, 12 k-points) on 16 vCPUs, summing to 5.5 min.", "UppASD, classical Heisenberg Monte Carlo temperature scan with the model's ground state and spin waves (2 spins and 6 couplings per cell, supercells of some thousands of spins): 25 s on 16 vCPUs (AMD EPYC).", "Together these used 95 vCPU-minutes."]}}